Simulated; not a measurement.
{"formula": "Sr4N2Te", "space_group": "Cmcm", "property": "spin–orbit splittings at the band edges", "method": {"name": "r²SCAN with spin–orbit coupling", "program": "dft", "known_error": "In our tests on 11 semiconductors with no atom heavier than tellurium, r²SCAN's split-off energies were typically 5% under the measured ones (in Carrier and Wei, arXiv:cond-mat/0403409), while its gaps are usually too narrow, and its spin splittings have had only one test against measurement (Sakano et al., arXiv:1205.3005)."}, "notes": ["The bands, and so the gap, were made self-consistent with spin–orbit coupling, with no atom moved.", "The crystal has an inversion, which with time reversal keeps every level twofold, so no band's spins are split.", "Coordinates of k are in the reciprocal axes of the conventional cell.", "The remaining notes are on the crystal's structure and ground state.", "Without spin–orbit coupling, a narrow gap in r²SCAN+rVV10 of a compound of Sb, Te, Hg or Tl can be too wide as well as too narrow."], "values": {"r²SCAN_gap_without_the_coupling_eV": 0.61, "r²SCAN_gap_with_the_coupling_eV": 0.6, "valence_top_at": "zone-boundary point k = (0, 1, 0)", "conduction_bottom_at": "Γ", "valence_spin_splitting_meV": 0, "valence_spin_splitting_coefficient_α_eV_Å": 0, "conduction_spin_splitting_meV": 0, "conduction_spin_splitting_coefficient_α_eV_Å": 0}, "structure": {"cell": {"a": 4.074, "b": 13.152, "c": 13.29}, "sites": [["Sr", "4a", 0, 0, 0], ["Sr", "4c", 0, 0.4219, 0.25], ["Sr", "8f", 0, 0.2624, 0.5972], ["N", "8f", 0, 0.3601, 0.0665], ["Te", "4c", 0, 0.1086, 0.25]], "relaxed_in": "r²SCAN+rVV10", "starting_structure": "a calculated one from the Alexandria database"}, "ground_state": {"method": "r²SCAN+rVV10", "program": "dft", "energy_above_hull_meV_per_atom": 82, "magnetic_order": "none"}, "notes_on_the_results": {"notes": ["Without the coupling, neither edge is a threefold level that lies clear of the other bands, so no split-off energy is given."]}, "run_times": {"this_property": ["r²SCAN single point, 2 runs (14 atoms): 11 s (24 k-points) and 19 s (108 k-points) on 4 vCPUs (AMD EPYC).", "r²SCAN single point with band energies (14 atoms, 80 k-points, bands at 85 k-points): 11 s on 16 vCPUs (AMD EPYC).", "r²SCAN single point with band energies (14 atoms, 80 k-points, bands at 8 k-points): 20 s on 4 vCPUs (AMD EPYC).", "r²SCAN+SOC single point with band energies (14 atoms, 48 k-points, with a search for the band edges over many further k-points): 16 s on 16 vCPUs (AMD EPYC).", "Together these used 11 vCPU-minutes."]}}